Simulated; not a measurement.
{"material": "Hf0.5Zr0.5O2 with Al on 6.25% of the cation sites and compensating vacancies on 1.56% of the O sites, as a (001) film at 0% biaxial strain", "wanted": "its permittivity, stiffness and piezoelectric constants", "series": ["Fluorite oxides with 2 Al on cation sites and 1 anion vacancy, in a cell of 32 formula units, as a (001) film at 0% strain: the host changes", "Hf0.5Zr0.5O2 with 2 X on cation sites and 1 anion vacancy, in a cell of 32 formula units, as a (001) film at 0% strain: the element X changes", "Hf0.5Zr0.5O2 with 2n Al on cation sites and n anion vacancies, in a cell of 32 formula units, as a (001) film at 0% strain: the number n changes", "Hf0.5Zr0.5O2 with 2 Al on cation sites and 1 anion vacancy, in a cell of 32 formula units, as a (001) film: the strain changes"], "method": "Plane-wave PAW DFT in our DFT code, at 0 K, in a neutral periodic cell of 32 formula units, Hf15Zr15Al2O63, with a smooth cutoff centred at 570 eV (510 in HSE06). Structures were searched with the learned potential PET-MAD, and relaxed on the forces of r²SCAN+rVV10. The cations are in one fixed quasi-random arrangement. Vacancies and guest anions are on the lowest sites that a search of each stress-free phase found. The search for the tetragonal phase leans against forms in which Hf and Zr lose their eighth bond, so such a form can lie lower. The film is a bulk cell with no surfaces, whose plane is held at this strain from the same composition's stress-free polar phase (positive is tensile). It can stretch and shear out of that plane. The other phases are clamped to that plane, each in the lowest of the orientations that fit it best. One that wasn't found may last in an orientation that fits less well. Values in r²SCAN, PBEsol and LDA are each relaxed again in that functional, on its own lattice. Gaps are between the last filled and the first empty level on four k-points that include Γ, after a search for lower electronic states, and HSE06's are on the r²SCAN+rVV10 structures. Optical permittivities and Born charges are by perturbation theory, on k-points that our DFT code refines. The ions' harmonic response, the stiffness and the Berry phases are by finite differences on the k-point (¼, ¼, ¼).", "definitions": "Permittivities are relative and at fixed strain, stiffnesses are at fixed field, and piezoelectric constants are the proper ones. All are those of one domain, with no part from moving walls, hopping defects or a change of phase. Axes 1, 2 and 3 are x, y and z, which lie along or near each cell's a, b and c. In the polar phase a is the long axis, and c points along the polarisation as counted from the fluorite structure. The tetragonal phase has a cell like the fluorite's, and its fourfold axis is that of its largest shift, which is usually a. d33f is along the normal of the film, with the plane across it clamped. A mean is a third of the trace. Stiffnesses are the slopes of the stress in the strained state, and C13 is that of σ3. The effective polar frequency is that at which one vibration with all the Born charges' strength would give the ions' part of the permittivity. The shifts are means along axis 3, for a field or a strain along it, and linearity is tested only there. Coordinations are Hoppe's effective ones.", "known_errors": ["Mean errors of r²SCAN+rVV10 against measurements at room temperature, with marks that were set beforehand: monoclinic and polar fluorites' static permittivity, 17% on 4 values (mark 25%); bulk yttria-stabilised zirconia's static permittivity, 21% on 4 values (mark 20%) and 44% on 1 change with doping, which misses; doped tetragonal and cubic films' static permittivity, 41% on 6 values (mark 25%), which misses; yttria-stabilised zirconia's optical permittivity, 9% on 1 value (mark 10%).", "For HfO2 and its alloys alone, the sizes were off by these amounts: static permittivity −31 to +145% (8 values).", "For ZrO2 and its alloys alone, the sizes were off by these amounts: static permittivity −11 to +27% (6 values); optical permittivity +9% (1 value).", "Laboratories differ by up to about half on these permittivities. Stiffnesses, piezoelectric constants, strained films and uncompensated vacancies weren't checked against measurements.", "Against denser k-meshes, in one or two doped cells, the semilocal permittivities, stiffnesses and e33 moved by 0.2% at most, and the shears' e by under 2%, but the one k-point splits tetragonal HfO2's two equal principal values by up to 6%.", "In 16 polar cells VASP, along our DFT code's patterns of shifts, differed on average by 2.9% in the ions' part of ε33, 3.7% in e33 and 0.6% in C33.", "In 3 doped hafnias, the standard deviation between two or three quasi-random arrangements was 0 to 2% in the monoclinic phase's mean static permittivity, 1 to 5% in the polar one's, 18 to 39% in the tetragonal one's and 7 to 43% in e33.", "In 5 doped zirconias, the standard deviation between two or three quasi-random arrangements was 0 to 1% in the monoclinic phase's mean static permittivity, 1 to 10% in the polar one's, 2 to 7% in the tetragonal one's and 3 to 32% in e33."], "doubts": ["Some of these results are doubtful; see the notes after them."], "phases": {"polar orthorhombic (Pca2₁)": {"mean_static_permittivity": {"r²SCAN+rVV10": 25.3, "r²SCAN": 25.8, "PBEsol": 26.8, "LDA": 24.9}, "static_permittivity_normal_to_the_film": {"r²SCAN+rVV10": 30.1, "r²SCAN": 30.1, "PBEsol": 31.4, "LDA": 28.6}, "static_permittivity_11_22_33": {"r²SCAN+rVV10": [20.2, 25.6, 30.1], "r²SCAN": [20.5, 26.9, 30.1], "PBEsol": [21.7, 27.2, 31.4], "LDA": [20.6, 25.5, 28.6]}, "mean_optical_permittivity": {"r²SCAN+rVV10": 4.79, "r²SCAN": 4.76, "PBEsol": 5.21, "LDA": 5.22}, "e33_C_per_m2": {"r²SCAN+rVV10": -1.37, "r²SCAN": -1.13, "PBEsol": -1.38, "LDA": -1.29}, "e31_C_per_m2": {"r²SCAN+rVV10": -1.75, "r²SCAN": -1.81, "PBEsol": -1.7, "LDA": -1.05}, "e32_C_per_m2": {"r²SCAN+rVV10": -1.69, "r²SCAN": -1.57, "PBEsol": -1.66, "LDA": -1.42}, "e15_C_per_m2": {"r²SCAN+rVV10": -0.29, "r²SCAN": -0.29, "PBEsol": -0.34, "LDA": -0.16}, "e24_C_per_m2": {"r²SCAN+rVV10": 0.95, "r²SCAN": 0.97, "PBEsol": 0.98, "LDA": 0.96}, "d33f_pm_per_V": {"r²SCAN+rVV10": -3.72, "r²SCAN": -2.92, "PBEsol": -4.08, "LDA": -3.29}, "C11_C22_C33_GPa": {"r²SCAN+rVV10": [327, 391, 398], "r²SCAN": [308, 387, 398], "PBEsol": [314, 374, 379], "LDA": [363, 400, 402]}, "C23_C13_C12_GPa": {"r²SCAN+rVV10": [132, 98, 129], "r²SCAN": [132, 92, 121], "PBEsol": [128, 96, 126], "LDA": [140, 119, 150]}, "C44_C55_C66_GPa": {"r²SCAN+rVV10": [71, 59, 102], "r²SCAN": [72, 56, 96], "PBEsol": [63, 53, 96], "LDA": [73, 69, 111]}, "gap_eV": {"r²SCAN+rVV10": 4.05, "r²SCAN": 4.07, "PBEsol": 3.6, "LDA": 3.61, "HSE06": 5.17}, "lattice_constants_A": {"r²SCAN+rVV10": [5.24, 5.019, 5.052], "r²SCAN": [5.261, 5.03, 5.065], "PBEsol": [5.23, 5.014, 5.045], "LDA": [5.179, 4.977, 5.003]}, "what_explains_them_in_r²SCAN+rVV10": {"angles_deg": [90.3, 90.2, 90.0], "volume_per_cation_site_A3": 33.21, "density_g_per_cm3": 7.98, "by_element": {"Al": {"coordination": 5.0, "bond_A": 1.901, "bader_charge_e": 2.59, "mean_born_charge_e": 3.36, "shift_against_O_pm_per_MV_per_cm": 1.15, "shift_against_O_pm_per_percent_of_strain": -1.83}, "Hf": {"coordination": 6.6, "bond_A": 2.126, "bader_charge_e": 2.73, "mean_born_charge_e": 5.2, "shift_against_O_pm_per_MV_per_cm": 1.08, "shift_against_O_pm_per_percent_of_strain": -0.88}, "Zr": {"coordination": 6.5, "bond_A": 2.135, "bader_charge_e": 2.69, "mean_born_charge_e": 5.28, "shift_against_O_pm_per_MV_per_cm": 1.07, "shift_against_O_pm_per_percent_of_strain": -1.02}, "O": {"coordination": 3.3, "bond_A": 2.113, "bader_charge_e": -1.37, "mean_born_charge_e": -2.6}}, "mean_stress_in_the_plane_GPa": 0.0, "anions'_mean_polar_shift_A": 0.236, "vacancies'_and_guest_anions'_sites": [{"what": "anion vacancy", "bonded_sites": ["Al", "Zr", "Zr"], "nearest_dopant_A": 2.1}], "effective_polar_frequency_per_cm": 287, "ions'_part_of_the_permittivity_33": {"linear": 25.3, "between fields of ±1 MV/cm": 25.4}, "with_the_ions_clamped": {"e33_C_per_m2": 0.56, "C33_GPa": 448}, "ions'_part_of_e33_C_per_m2": {"linear": -1.93, "between strains of ±0.5%": -1.94}}}, "tetragonal (P4₂/nmc)": {"orientation": "It has its fourfold axis in the film's plane.", "mean_static_permittivity": {"r²SCAN+rVV10": 41.8, "r²SCAN": 27.4, "PBEsol": 27.7, "LDA": 51.5}, "static_permittivity_normal_to_the_film": {"r²SCAN+rVV10": 49.9, "r²SCAN": 33.8, "PBEsol": 33.1, "LDA": 50.6}, "static_permittivity's_principal_values": {"r²SCAN+rVV10": [18.4, 44.5, 62.5], "r²SCAN": [18.0, 29.7, 34.6], "PBEsol": [19.1, 29.5, 34.4], "LDA": [19.5, 49.3, 85.6]}, "mean_optical_permittivity": {"r²SCAN+rVV10": 4.77, "r²SCAN": 4.7, "PBEsol": 5.13, "LDA": 5.21}, "gap_eV": {"r²SCAN+rVV10": 4.51, "r²SCAN": 4.54, "PBEsol": 4.02, "LDA": 4.07, "HSE06": 5.64}, "lattice_constants_A": {"r²SCAN+rVV10": [5.24, 5.019, 5.056], "r²SCAN": [5.261, 5.03, 5.09], "PBEsol": [5.23, 5.014, 5.072], "LDA": [5.179, 4.977, 5.006]}, "share_of_Hf_and_Zr_with_eight_bonds_of_those_that_vacancies_allow": {"r²SCAN+rVV10": 0.53, "r²SCAN": 0.42, "PBEsol": 0.42, "LDA": 0.76}, "what_explains_them_in_r²SCAN+rVV10": {"angles_deg": [89.7, 87.5, 90.0], "volume_per_cation_site_A3": 33.21, "density_g_per_cm3": 7.981, "by_element": {"Al": {"coordination": 4.0, "bond_A": 1.804, "bader_charge_e": 2.59, "mean_born_charge_e": 3.24, "shift_against_O_pm_per_MV_per_cm": 1.09}, "Hf": {"coordination": 6.1, "bond_A": 2.106, "bader_charge_e": 2.72, "mean_born_charge_e": 5.15, "shift_against_O_pm_per_MV_per_cm": 2.03}, "Zr": {"coordination": 6.7, "bond_A": 2.151, "bader_charge_e": 2.7, "mean_born_charge_e": 5.32, "shift_against_O_pm_per_MV_per_cm": 2.06}, "O": {"coordination": 3.1, "bond_A": 2.103, "bader_charge_e": -1.37, "mean_born_charge_e": -2.6}}, "mean_stress_in_the_plane_GPa": -0.4, "anions'_mean_tetragonal_shift_along_a_b_c_A": [0.31, 0.01, 0.02], "vacancies'_and_guest_anions'_sites": [{"what": "anion vacancy", "bonded_sites": ["Al", "Hf", "Hf", "Hf"], "nearest_dopant_A": 2.3}], "effective_polar_frequency_per_cm": 212, "ions'_part_of_the_permittivity_33": {"linear": 45.0, "between fields of ±1 MV/cm": 47.6}}}, "monoclinic (P2₁/c)": {"orientation": "It has its long axis (when stress-free) along the film's normal and its twofold axis in the film's plane.", "mean_static_permittivity": {"r²SCAN+rVV10": 18.2, "r²SCAN": 18.5, "PBEsol": 19.0, "LDA": 18.1}, "static_permittivity_normal_to_the_film": {"r²SCAN+rVV10": 15.5, "r²SCAN": 15.8, "PBEsol": 16.1, "LDA": 15.4}, "static_permittivity's_principal_values": {"r²SCAN+rVV10": [15.1, 19.2, 20.1], "r²SCAN": [15.4, 19.5, 20.5], "PBEsol": [15.8, 20.2, 21.0], "LDA": [15.1, 19.3, 20.1]}, "mean_optical_permittivity": {"r²SCAN+rVV10": 4.65, "r²SCAN": 4.61, "PBEsol": 5.03, "LDA": 5.05}, "gap_eV": {"r²SCAN+rVV10": 4.29, "r²SCAN": 4.29, "PBEsol": 3.73, "LDA": 3.72, "HSE06": 5.39}, "lattice_constants_A": {"r²SCAN+rVV10": [5.24, 5.019, 5.258], "r²SCAN": [5.261, 5.03, 5.286], "PBEsol": [5.23, 5.014, 5.264], "LDA": [5.179, 4.977, 5.214]}, "what_explains_them_in_r²SCAN+rVV10": {"angles_deg": [98.6, 90.5, 90.0], "volume_per_cation_site_A3": 34.18, "density_g_per_cm3": 7.755, "by_element": {"Al": {"coordination": 5.2, "bond_A": 1.926, "bader_charge_e": 2.59, "mean_born_charge_e": 3.34, "shift_against_O_pm_per_MV_per_cm": 0.65}, "Hf": {"coordination": 6.6, "bond_A": 2.122, "bader_charge_e": 2.72, "mean_born_charge_e": 5.11, "shift_against_O_pm_per_MV_per_cm": 0.41}, "Zr": {"coordination": 6.5, "bond_A": 2.13, "bader_charge_e": 2.68, "mean_born_charge_e": 5.2, "shift_against_O_pm_per_MV_per_cm": 0.45}, "O": {"coordination": 3.3, "bond_A": 2.112, "bader_charge_e": -1.37, "mean_born_charge_e": -2.56}}, "mean_stress_in_the_plane_GPa": -0.2, "vacancies'_and_guest_anions'_sites": [{"what": "anion vacancy", "bonded_sites": ["Al", "Hf", "Zr"], "nearest_dopant_A": 2.1}], "effective_polar_frequency_per_cm": 348, "ions'_part_of_the_permittivity_33": {"linear": 11.0, "between fields of ±1 MV/cm": 11.0}}}}, "r²SCAN+rVV10_structure_of_the_polar_phase": {"cell_A": [[10.48, 0.0, 0.0], [0.0, 10.038, 0.0], [-0.043, -0.046, 10.103]], "fractional_positions": {"Al": "0.0005 0.9975 0.9922; 0.7822 0.5042 0.7300", "Hf": "0.9847 0.9930 0.4994; 0.0154 0.7680 0.2416; 0.9872 0.4956 0.4980; 0.0033 0.2533 0.7512; 0.7352 0.7577 0.5006; 0.7378 0.2671 0.5134; 0.5148 0.7488 0.7474; 0.5186 0.7526 0.2484; 0.4746 0.4884 0.0048; 0.4855 0.4917 0.5052; 0.5100 0.2580 0.7504; 0.2703 0.9909 0.2514; 0.2355 0.7582 0.0018; 0.2328 0.7597 0.5004; 0.2279 0.2519 0.0014", "Zr": "0.0127 0.7613 0.7541; 0.9784 0.4921 0.9950; 0.0172 0.2537 0.2504; 0.7655 0.9904 0.7554; 0.7578 0.9898 0.2542; 0.7346 0.7435 0.9831; 0.7678 0.4910 0.2553; 0.7281 0.2729 0.9862; 0.4916 0.9888 0.0023; 0.4861 0.9913 0.5043; 0.5221 0.2580 0.2579; 0.2643 0.9903 0.7559; 0.2584 0.4925 0.7505; 0.2640 0.4901 0.2544; 0.2351 0.2579 0.5041", "O": "0.8634 0.8531 0.8699; 0.8846 0.8604 0.6201; 0.8632 0.8537 0.3686; 0.9012 0.9117 0.1166; 0.9269 0.5939 0.8173; 0.8184 0.5933 0.5707; 0.9362 0.5941 0.3189; 0.8181 0.5928 0.0796; 0.8441 0.3757 0.8617; 0.8879 0.3667 0.6252; 0.8677 0.3567 0.3764; 0.8804 0.3421 0.1170; 0.9167 0.1050 0.8683; 0.8286 0.1049 0.5949; 0.9268 0.0940 0.3277; 0.6124 0.8832 0.8714; 0.6363 0.8951 0.6241; 0.6159 0.8929 0.3727; 0.6474 0.8777 0.1219; 0.6821 0.6398 0.8115; 0.5656 0.6636 0.5657; 0.6831 0.6567 0.3241; 0.5645 0.6531 0.0690; 0.5912 0.3750 0.8909; 0.6430 0.4024 0.6429; 0.6188 0.3939 0.3854; 0.6314 0.3938 0.1308; 0.6723 0.1510 0.8277; 0.5706 0.1635 0.5755; 0.6868 0.1578 0.3388; 0.6105 0.1333 0.0939; 0.3646 0.8536 0.8771; 0.3841 0.8541 0.6270; 0.3664 0.8544 0.3756; 0.3946 0.8568 0.1255; 0.4284 0.5883 0.8236; 0.3173 0.5913 0.5702; 0.4346 0.5872 0.3216; 0.3110 0.5890 0.0750; 0.3493 0.3565 0.8764; 0.3848 0.3586 0.6276; 0.3691 0.3546 0.3793; 0.3842 0.3486 0.1274; 0.4298 0.0930 0.8301; 0.3213 0.0922 0.5777; 0.4364 0.0900 0.3245; 0.3275 0.0927 0.0748; 0.1094 0.9013 0.8863; 0.1341 0.8955 0.6278; 0.1142 0.8963 0.3771; 0.1509 0.8829 0.1332; 0.1791 0.6615 0.8245; 0.0695 0.6603 0.5735; 0.1801 0.6610 0.3210; 0.0592 0.6638 0.0658; 0.1009 0.3863 0.8735; 0.1321 0.3923 0.6251; 0.1175 0.3932 0.3756; 0.1319 0.3896 0.1233; 0.1738 0.1564 0.8227; 0.0680 0.1563 0.5777; 0.1837 0.1563 0.3259; 0.0683 0.1408 0.0781"}}, "notes_on_the_results": {"doubts": ["In every method the tetragonal cell has distorted with the cell's own period, and only 42 to 76% of the Hf and Zr that could have eight bonds keep them. That can halve its permittivity.", "The methods disagree widely on the tetragonal phase's mean static permittivity: from 27.4 to 51.5.", "The tetragonal phase's atoms moved further after its cell was relaxed, which leaves a stress of 0.5 GPa in r²SCAN+rVV10."]}, "run_times": ["one phase's search with PET-MAD, and its r²SCAN+rVV10 relaxations in our DFT code, 3 runs (95 atoms): 912 to 1,065 s each on 4 vCPUs (AMD EPYC).", "one phase's search with PET-MAD, and its r²SCAN+rVV10 relaxations in our DFT code, 3 runs (95 atoms): 923 to 1,369 s each on 8 vCPUs (AMD EPYC).", "one phase's r²SCAN+rVV10 relaxations in our DFT code as a clamped film, with starts and steps from PET-MAD, 3 runs (95 atoms): 244 to 411 s each on 8 vCPUs (AMD EPYC).", "r²SCAN+rVV10 relaxations and responses to fields and strains, for 3 phases, in our DFT code (95 atoms): 2,924 s on 16 vCPUs (AMD EPYC).", "the phases relaxed again in r²SCAN, in our DFT code, with steps from PET-MAD (95 atoms): 303 s on 8 vCPUs (AMD EPYC).", "r²SCAN relaxations and responses to fields and strains, for 3 phases, in our DFT code (95 atoms): 1,851 s on 16 vCPUs (AMD EPYC).", "the phases relaxed again in PBEsol, in our DFT code, with steps from PET-MAD (95 atoms): 167 s on 8 vCPUs (AMD EPYC).", "PBEsol relaxations and responses to fields and strains, for 3 phases, in our DFT code (95 atoms): 1,286 s on 16 vCPUs (AMD EPYC).", "the phases relaxed again in LDA, in our DFT code, with steps from PET-MAD (95 atoms): 170 s on 8 vCPUs (AMD EPYC).", "LDA relaxations and responses to fields and strains, for 3 phases, in our DFT code (95 atoms): 805 s on 16 vCPUs (AMD EPYC).", "HSE06 single points in our DFT code, with a search for lower electronic states (95 atoms): 26 s on one H200."]}